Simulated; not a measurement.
{"series": "Crystals of M(thf)Cl3 (thf is C1CCOC1)", "what_changes": "the metal M, or the crystal's form", "about": "These values are gathered from the members' own records, and the series may have further members that aren't given here. A pair of members is compared in the methods that have both. The methods disagree on it if two put it in opposite orders, each by more than any stated margin, and it's otherwise too close to tell if one is within that margin. Signs are counted likewise. A percentage is null where the mean size is within the margin. Agreement between methods doesn't show that they're right.", "quantities": [{"quantity": "the static energy of sublimation, in kJ/mol", "methods_and_checks": ["Plane-wave PAW DFT in VASP 6.6.1, at 520 eV, without spin–orbit coupling. rev-vdW-DF2 relaxed the crystal, with its cell and in its starting symmetry unless a mode at Γ proved clearly unstable, and the free molecule. r²SCAN-D4, r²SCAN+rVV10 and, in all but the dearest crystals, PBE0-D4 are single points on those structures. The compound is taken to stay this crystal and to evaporate whole: melting, other crystal forms, the loss of a ligand and decomposition weren't calculated, so a value doesn't show that it can be sublimed. In a check against measurements, rev-vdW-DF2 met our marks for enthalpies and temperatures, but missed our mark for changes between like compounds. They're mostly halides, carbonyls, cyclopentadienyls and β-diketonates, with no amide or alkoxide. Some vibrations, single points and gases' shapes were redone after its first scores. On 69 measured crystals the enthalpy's mean error was 13% in rev-vdW-DF2, 13% in r²SCAN-D4, 19% in r²SCAN+rVV10 and 11% in PBE0-D4, with biases of +8%, +3%, +17% and +3%. Part of that is the measurements', as two of one compound differ by 13% on average, in the 39 that have several. In rev-vdW-DF2 the change between 92 like pairs was off by 14 kJ/mol (81% of its mean size), with the right sign in 40 of the 53 changes of 10 kJ/mol or more. On 29, the kelvins at which a measured pressure is reached were off by 8%, 12%, 8% and 12%, in that order of methods, and the pressures by a mean 1.0, 1.6, 1.0 and 1.7 powers of ten. For the 16 metal-organics, hypothetical packings included, log10 of the calculated pressure over the measured one averaged +1.2, +1.9, +0.1 and +2.4, and 9 M(acac)3's entropies of sublimation were 12 to 20% too high, which r²SCAN+rVV10's high enthalpies offset. Hypothetical packings were off by 24% in 25 enthalpies and 15% in 6 temperatures, in rev-vdW-DF2. The worst temperature, ZrBr4's, was off by -44%."], "members": [{"member": "Al(thf)Cl3 in P2_1/m, hypothetical, packed as its analogue in COD 2201346", "rev-vdW-DF2": 105.0, "r²SCAN-D4": 96.3, "r²SCAN+rVV10": 105.8, "PBE0-D4": 99.1}, {"member": "Ga(thf)Cl3 in P2_1/m, COD 2201346", "rev-vdW-DF2": 94.7, "r²SCAN-D4": 88.6, "r²SCAN+rVV10": 96.9, "PBE0-D4": 94.1}], "agreement": {"margin": 2.0, "all methods": {"on_each_member's_sign": {"agree": 2, "disagree": 0}, "on_each_pair's_order": {"agree": 1, "disagree": 0}}, "r²SCAN-D4 against rev-vdW-DF2": {"on_each_member's_sign": {"agree": 2, "disagree": 0}, "on_each_pair's_order": {"agree": 1, "disagree": 0}, "mean_difference": -7.4, "mean_absolute_difference_as_percent_of_the_mean_size": 7.4, "mean_absolute_difference_in_changes_between_members_as_percent_of_their_mean_size": 25.2}, "r²SCAN+rVV10 against rev-vdW-DF2": {"on_each_member's_sign": {"agree": 2, "disagree": 0}, "on_each_pair's_order": {"agree": 1, "disagree": 0}, "mean_difference": 1.5, "mean_absolute_difference_as_percent_of_the_mean_size": 1.5, "mean_absolute_difference_in_changes_between_members_as_percent_of_their_mean_size": 13.6}, "PBE0-D4 against rev-vdW-DF2": {"on_each_member's_sign": {"agree": 2, "disagree": 0}, "on_each_pair's_order": {"agree": 1, "disagree": 0}, "mean_difference": -3.25, "mean_absolute_difference_as_percent_of_the_mean_size": 3.3, "mean_absolute_difference_in_changes_between_members_as_percent_of_their_mean_size": 51.5}}}, {"quantity": "the temperature at which the crystal's vapour pressure is 133 Pa, in K", "methods_and_checks": ["Plane-wave PAW DFT in VASP 6.6.1, at 520 eV, without spin–orbit coupling. rev-vdW-DF2 relaxed the crystal, with its cell and in its starting symmetry unless a mode at Γ proved clearly unstable, and the free molecule. r²SCAN-D4, r²SCAN+rVV10 and, in all but the dearest crystals, PBE0-D4 are single points on those structures. The compound is taken to stay this crystal and to evaporate whole: melting, other crystal forms, the loss of a ligand and decomposition weren't calculated, so a value doesn't show that it can be sublimed. Every method shares rev-vdW-DF2's harmonic vibrations. The crystal has no thermal expansion or disorder, which overstates the entropy of sublimation and the pressure. The gas is ideal, with one conformer and any mirror image. Above its melting point the real pressure is the liquid's, which is lower. In a check against measurements, rev-vdW-DF2 met our marks for enthalpies and temperatures, but missed our mark for changes between like compounds. They're mostly halides, carbonyls, cyclopentadienyls and β-diketonates, with no amide or alkoxide. Some vibrations, single points and gases' shapes were redone after its first scores. On 69 measured crystals the enthalpy's mean error was 13% in rev-vdW-DF2, 13% in r²SCAN-D4, 19% in r²SCAN+rVV10 and 11% in PBE0-D4, with biases of +8%, +3%, +17% and +3%. Part of that is the measurements', as two of one compound differ by 13% on average, in the 39 that have several. In rev-vdW-DF2 the change between 92 like pairs was off by 14 kJ/mol (81% of its mean size), with the right sign in 40 of the 53 changes of 10 kJ/mol or more. On 29, the kelvins at which a measured pressure is reached were off by 8%, 12%, 8% and 12%, in that order of methods, and the pressures by a mean 1.0, 1.6, 1.0 and 1.7 powers of ten. For the 16 metal-organics, hypothetical packings included, log10 of the calculated pressure over the measured one averaged +1.2, +1.9, +0.1 and +2.4, and 9 M(acac)3's entropies of sublimation were 12 to 20% too high, which r²SCAN+rVV10's high enthalpies offset. Hypothetical packings were off by 24% in 25 enthalpies and 15% in 6 temperatures, in rev-vdW-DF2. The worst temperature, ZrBr4's, was off by -44%."], "members": [{"member": "Al(thf)Cl3 in P2_1/m, hypothetical, packed as its analogue in COD 2201346", "rev-vdW-DF2": 392.0, "r²SCAN-D4": 358.0, "r²SCAN+rVV10": 395.0, "PBE0-D4": 369.0}, {"member": "Ga(thf)Cl3 in P2_1/m, COD 2201346", "rev-vdW-DF2": 363.0, "r²SCAN-D4": 338.0, "r²SCAN+rVV10": 372.0, "PBE0-D4": 360.0}], "agreement": {"margin": 5.0, "all methods": {"on_each_member's_sign": {"agree": 2, "disagree": 0}, "on_each_pair's_order": {"agree": 1, "disagree": 0}}, "r²SCAN-D4 against rev-vdW-DF2": {"on_each_member's_sign": {"agree": 2, "disagree": 0}, "on_each_pair's_order": {"agree": 1, "disagree": 0}, "mean_difference": -29.5, "mean_absolute_difference_as_percent_of_the_mean_size": 7.8, "mean_absolute_difference_in_changes_between_members_as_percent_of_their_mean_size": 31.0}, "r²SCAN+rVV10 against rev-vdW-DF2": {"on_each_member's_sign": {"agree": 2, "disagree": 0}, "on_each_pair's_order": {"agree": 1, "disagree": 0}, "mean_difference": 6.0, "mean_absolute_difference_as_percent_of_the_mean_size": 1.6, "mean_absolute_difference_in_changes_between_members_as_percent_of_their_mean_size": 20.7}, "PBE0-D4 against rev-vdW-DF2": {"on_each_member's_sign": {"agree": 2, "disagree": 0}, "on_each_pair's_order": {"agree": 1, "disagree": 0}, "mean_difference": -13.0, "mean_absolute_difference_as_percent_of_the_mean_size": 3.4, "mean_absolute_difference_in_changes_between_members_as_percent_of_their_mean_size": 69.0}}}]}